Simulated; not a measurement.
{"formula": "C5H7BrO2", "space_group": "P2_12_12_1", "property": "spin–orbit splittings at the band edges", "method": {"name": "r²SCAN with spin–orbit coupling", "program": "dft", "known_error": "In our tests on 11 semiconductors with no atom heavier than tellurium, r²SCAN's split-off energies were typically 5% under the measured ones (in Carrier and Wei, arXiv:cond-mat/0403409), while its gaps are usually too narrow, and its spin splittings have had only one test against measurement (Sakano et al., arXiv:1205.3005)."}, "notes": ["The bands, and so the gap, were made self-consistent with spin–orbit coupling, with no atom moved.", "Coordinates of k are in the reciprocal axes of the conventional cell.", "The remaining notes are on the crystal's structure and ground state.", "In a crystal of molecules, the gap in r²SCAN+rVV10 was typically 35 to 45% narrower than by G₀W₀ in our tests."], "structure": {"cell": {"a": 4.182, "b": 11.285, "c": 12.328}, "sites": [["C", "4a", 0.0034, 0.0823, 0.0385], ["C", "4a", 0.012, 0.2384, 0.1624], ["C", "4a", 0.0903, 0.9903, 0.1246], ["C", "4a", 0.1201, 0.1602, 0.2567], ["C", "4a", 0.2407, 0.9566, 0.7213], ["H", "4a", 0.0884, 0.6381, 0.1932], ["H", "4a", 0.1299, 0.4496, 0.3453], ["H", "4a", 0.1423, 0.5415, 0.5246], ["H", "4a", 0.1371, 0.8109, 0.3081], ["H", "4a", 0.207, 0.7944, 0.8084], ["H", "4a", 0.2204, 0.1194, 0.0017], ["H", "4a", 0.2197, 0.2749, 0.1198], ["O", "4a", 0.0267, 0.006, 0.7703], ["O", "4a", 0.1799, 0.6731, 0.4122], ["Br", "4a", 0.17, 0.1385, 0.557]], "relaxed_in": "r²SCAN+rVV10", "starting_structure": "a measured one from the Crystallography Open Database"}, "values": {"r²SCAN_gap_without_the_coupling_eV": 4.01, "r²SCAN_gap_with_the_coupling_eV": 4.0, "valence_top_at": "near k = (0.47, 0, 0)", "conduction_bottom_at": "near k = (0, 0, 0.02)", "valence_spin_splitting_meV": 11, "valence_spin_splitting_coefficient_α_eV_Å": 0.12, "conduction_spin_splitting_meV": 0, "conduction_spin_splitting_coefficient_α_eV_Å": "under 0.05"}, "ground_state": {"method": "r²SCAN+rVV10", "program": "dft", "energy_above_hull_meV_per_atom": 239, "magnetic_order": "none"}, "notes_on_the_results": {"notes": ["Without the coupling, neither edge is a threefold level that lies clear of the other bands, so no split-off energy is given.", "Spins at the valence edge: the band's two branches lie 11 meV apart. The edge lies 0.047 Å⁻¹ from the zone-boundary point k = (0.5, 0, 0), where time reversal makes them meet, and 2.7 meV higher than the band there. Near that point they part by 2αk, with a linear coefficient α of 0.12 eV Å along [1 0 0] and next to nothing across it. The spins keep mostly to one axis, along [1 0 0]. Their component along it makes up 100% of their squared length, with each direction of k weighted by its splitting squared.", "Spins at the conduction edge: the band's two branches lie within 1 meV of each other. Near Γ they have no splitting that is linear in k, or one with a coefficient under 0.05 eV Å.", "The remaining notes are on the crystal's structure and ground state.", "Its volume ends 5% smaller than in the measured structure from which it began. The calculation leaves out thermal and zero-point expansion."]}, "run_times": {"this_property": ["r²SCAN single point (60 atoms, 20 k-points): 54 s on 4 vCPUs (Intel Xeon).", "r²SCAN single point (60 atoms, 84 k-points): 25 s on 16 vCPUs (Intel Xeon).", "r²SCAN single point with band energies, 3 runs (60 atoms, 20 k-points): from 24 s (bands at 7 k-points) to 45 s (bands at 43 k-points) on 16 vCPUs, summing to 99 s.", "r²SCAN+SOC single point with band energies (60 atoms, 20 k-points, with a search for the band edges): 38 min on 16 vCPUs (AMD EPYC).", "Together these used 11 vCPU-hours."]}}